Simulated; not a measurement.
{"formula": "Cs3CdCl5", "space_group": "I4/mcm", "property": "surface energy and band edges", "of": {"face": "(1 0 0)", "termination": "CsCl2, with CsCdCl at 1.39 Å beneath it as cut"}, "method": {"name": "r²SCAN+rVV10 on a slab, with HSE06 for the band edges that are marked so", "program": "dft", "known_error": "In our tests on ten faces, ionisation energies were on average 0.4 eV off in HSE06 and 0.8 in r²SCAN, and up to 1.1 and 1.7 too low (MgO), and seven faces' affinities 0.3 and 0.4 eV off on average, and up to 0.9 and 1.2; the surface energy is untested."}, "notes": ["The band edges are the crystal's own, and leave out the face's states in the gap.", "The cut breaks 14.6 Cs–Cl (3.36 to 3.73 Å) bonds per nm², for the two new faces together.", "The slab is bare and stoichiometric. A learned potential (PET-OMat) chose its cut and starting positions, from which r²SCAN+rVV10 relaxed it, with its middle held. A reconstruction may have been missed.", "The remaining notes are on the crystal's structure and ground state.", "The gap of a halide in r²SCAN+rVV10 is typically 25 to 35% too narrow, by our tests."], "structure": {"cell": {"a": 9.035, "c": 15.183}, "sites": [["Cs", "4a", 0, 0, 0.25], ["Cs", "8h", 0.156, 0.656, 0], ["Cd", "4b", 0, 0.5, 0.25], ["Cl", "4c", 0, 0, 0], ["Cl", "16l", 0.1532, 0.6532, 0.3479]], "relaxed_in": "r²SCAN+rVV10", "starting_structure": "a calculated one from the Materials Cloud three-dimensional crystals database, as copied in the data set Massive Atomic Diversity", "slab": {"atoms": 90, "thickness_A": 22.6, "surface_cell": {"a": 9.04, "b": 15.18, "gamma": 90.0}}}, "values": {"surface_energy_J_per_m2": 0.24, "ionisation_energy_eV": 6.06, "electron_affinity_eV": 1.93, "ionisation_energy_hse06_eV": 6.63, "electron_affinity_hse06_eV": 1.65, "gap_at_face_eV": 4.03, "filled_surface_states_above_valence_top_eV": 0.1, "tensile_surface_stress_averaged_over_directions_N_per_m": 0.2, "outer_atoms_move_out_from_slab_middle_A": {"Cl": 0.02, "Cs": 0.04}}, "ground_state": {"method": "r²SCAN+rVV10", "program": "dft", "energy_above_hull_meV_per_atom": 28, "magnetic_order": "none"}, "notes_on_the_results": {"notes": ["Another cut of this face gives 0.3 J/m²."]}, "run_times": {"this_property": ["The learned potential PET-OMat, first guess at the structure, which DFT may not use (18 atoms): 15 s on 4 vCPUs (Intel Xeon).", "The learned potential PET-OMat, screening and relaxations of candidate slabs, 3 runs (at most 128 atoms): from 93 s (1 face) to 8.9 min (12 faces) on 16 vCPUs (AMD EPYC), summing to 14 min.", "r²SCAN+rVV10 relaxation in a fixed cell, 10 runs (cell with vacuum): from 18 s (36 atoms, 4 k-points, 4 steps) to 88 s (72 atoms, 2 k-points, 5 steps) on 16 vCPUs (AMD EPYC), summing to 9.3 min.", "r²SCAN+rVV10 single point, 17 runs: from 13 s (54 atoms, 2 k-points, cell with vacuum) to 2.0 min (108 atoms, 6 k-points, cell with vacuum) on 16 vCPUs (AMD EPYC), summing to 11 min.", "r²SCAN+rVV10 single point, 2 runs (18 atoms, 36 k-points): 21 to 22 s each on 4 vCPUs (Intel Xeon).", "r²SCAN+rVV10 single point with band energies, 5 runs (cell with vacuum): from 54 s (54 atoms, 9 k-points, bands at 10 k-points) to 4.7 min (108 atoms, 6 k-points, bands at 14 k-points) on 16 vCPUs (AMD EPYC), summing to 11 min.", "r²SCAN+rVV10 single point with band energies, 2 runs (18 atoms, bands at 1 k-point): 10 s (2×2×2 k-mesh) and 11 s (16 k-points) on 4 vCPUs (Intel Xeon).", "HSE06 single point with band energies (18 atoms, 2×2×2 k-mesh, bands at 1 k-point): 16 s on 16 vCPUs (AMD EPYC).", "HSE06 single point, 5 runs (cell with vacuum): from 53 s (54 atoms, 2 k-points) to 3.5 min (72 atoms, 2 k-points) on 16 vCPUs (AMD EPYC), summing to 8.0 min.", "Together these used 14 vCPU-hours.", "These runs were for 5 cuts of its faces together."]}}